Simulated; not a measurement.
{"material": "amorphous SiO₂/largely crystalline HfO₂ with an oxide layer of 75% V and 25% W", "family": "dipole layers between amorphous silica and largely crystalline hafnia", "design": {"dopant": "W", "codopant": "V", "share": 75}, "added_cations_1e14_per_cm2": {"V": 5.44, "W": 1.81}, "method": "Learned potentials made this structure. NEP89 quenched the two films, and PET-MAD relaxed them, and then, with every mass set to 25 u, melted the middle of the stack at 5000 K, held it at 3200 K for 4.5 ps, cooled it to 1400 K in 9 ps and then to 100 K, and relaxed it. r²SCAN at 500 eV (PAW, Γ point, dipole correction) then relaxed it for up to 12 steps, towards 0.12 eV/Å. Atoms tagged 0 stayed where the potentials put them, and those tagged 2 moved as one body. The undoped stacks' and crystalline oxides' values were calculated beforehand in the DFT code, with the same PAW files. A threshold shift is the vacuum step of a blank, which is the same stack with a layer of HfO₂, less this stack's.", "check_against_measurements": "This method missed its check: for six elements, differences between mean shifts were 0.32 V off, where 0.25 was allowed and predicting no change gives 0.44. That supports a large change's direction, and not its size. The other quantities are unchecked. No measured shift was compared for V. No measured shift was compared for W.", "limits": "There is no silicon channel, gate metal or fixed charge, and the layer was put at the interface by hand. The potentials have no explicit long-range electrostatics. PET-MAD's energies favour large dipoles more than r²SCAN's do, so it probably exaggerates differences between layers. The slab's free faces can set its gap. The melt's height is fixed by an assumed volume for each oxide, which the added thickness mostly repeats.", "note": "This is one small glass. Its step scatters from glass to glass by 0.6 to 1.2 V, depending on the layer, so only the mean of many is a prediction. A state's shares are as the DFT code divides it among the atoms, and another division would give other shares.", "zero_of_the_shifts": "The blank only adds HfO₂ to HfO₂, which should shift nothing, yet its vacuum step lies 0.26 ± 0.05 V from that of the stack with no layer, for an unknown cause. So the zero of these shifts is unsure by about that much, and those from the blank were mostly more negative than the measured ones. This layer's mean shift is negative from the blank and positive from the stack with no layer, so the calculation doesn't show which way it moves a threshold.", "threshold_shift_of_all_cells_V": {"mean": -0.19, "standard_error": 0.072, "cells": 119, "mean_from_the_stack_with_no_layer": 0.081}, "r2SCAN": {"vacuum_step_hafnia_less_silica_eV": -2.791, "slab_gap_eV": 1.266, "highest_filled_state_shares": {"O": 0.95, "Si": 0.02, "Hf": 0.01, "V": 0.02, "W": 0.0}, "lowest_empty_state_shares": {"O": 0.26, "Si": 0.0, "Hf": 0.03, "V": 0.7, "W": 0.01}, "threshold_shift_V": 1.395, "largest_force_left_eV_per_angstrom": 0.571, "dopants": {"V": {"effective_coordination_number": 3.7, "oxygen_bond_angstrom": 1.725, "share_of_its_oxygens_on_Si": 0.23, "share_of_its_oxygens_on_Hf": 0.5}, "W": {"effective_coordination_number": 4.52, "oxygen_bond_angstrom": 1.835, "share_of_its_oxygens_on_Si": 0.0, "share_of_its_oxygens_on_Hf": 0.9}}, "Si_O_Si_bridges": 44, "oxygens_on_one_Si": 8, "O_O_bonds": 0}, "structure_from_the_learned_potentials": {"cell_angstrom": [10.5, 10.5, 30.0], "elements": "O O Si O Si O O O O O Si Si O O O O O O O Si O O Si O O O O O Si O O O O Si O Si O Si O O Si O O O Si O O O Si O Si Si Si Si Si O O O O O O O O O Si Si Si Si O Si O Si O O O Hf O O O O O O O Hf Hf O O O O O Hf Hf O O O O O O Hf Hf O O Hf O Hf O O Hf Hf O Hf Hf O O Hf O Hf O O Hf O O O O O O Hf O Hf O O Hf O O O Hf O Hf Hf O O Hf Hf O V O O V W O O O O O O V W V V V O O O O O O O O O O O O O", "tags": "11101100100001111100010011001010101110101001101101000000001100000111111121221212111222211121221111211111122112211222122221212222112211121122211211111111111111111111111111111", "positions_angstrom": [[1.752, 3.511, 12.045], [10.183, 4.691, 9.431], [1.273, 0.675, 9.29], [2.556, 7.418, 8.655], [2.051, 1.936, 12.19], [8.539, 3.125, 16.43], [2.048, 0.667, 7.828], [3.734, 3.728, 5.894], [1.356, 9.616, 9.753], [0.396, 8.59, 7.61], [4.088, 7.032, 8.304], [5.14, 9.681, 6.775], [4.251, 5.845, 7.217], [5.582, 1.358, 14.212], [5.162, 10.388, 11.988], [8.034, 4.016, 12.249], [0.128, 7.335, 9.759], [0.696, 5.748, 11.633], [7.866, 5.01, 7.505], [4.957, 4.532, 6.579], [5.914, 10.472, 7.977], [8.259, 10.456, 9.172], [1.022, 4.642, 8.468], [4.654, 8.32, 7.515], [8.604, 1.925, 10.824], [6.401, 8.932, 10.162], [7.579, 8.41, 7.806], [7.849, 2.363, 8.245], [8.63, 7.296, 16.834], [9.134, 9.117, 5.733], [9.559, 0.904, 15.384], [1.551, 3.405, 7.556], [7.099, 4.31, 9.844], [1.189, 8.236, 8.958], [8.126, 1.683, 13.445], [10.099, 5.996, 10.464], [4.638, 7.895, 11.826], [7.139, 3.821, 8.325], [3.397, 5.58, 11.737], [9.204, 5.132, 5.362], [2.022, 4.887, 11.27], [6.347, 9.361, 5.7], [3.873, 10.435, 6.102], [2.175, 4.793, 9.618], [5.838, 8.983, 11.695], [7.524, 7.031, 5.619], [6.043, 5.707, 11.735], [1.811, 1.374, 10.662], [2.306, 0.413, 6.244], [3.598, 1.813, 12.558], [7.704, 5.474, 5.957], [7.001, 9.549, 8.8], [0.225, 5.644, 5.75], [2.143, 3.384, 6.014], [7.676, 8.526, 6.18], [5.615, 3.677, 7.796], [6.231, 4.824, 5.55], [2.024, 1.841, 5.511], [4.814, 6.522, 9.623], [10.345, 1.378, 8.945], [0.423, 7.21, 5.294], [0.58, 5.734, 7.344], [1.295, 9.807, 5.579], [1.266, 4.502, 5.185], [0.193, 8.676, 6.019], [4.689, 6.398, 11.239], [7.43, 5.089, 11.22], [8.762, 1.469, 9.295], [8.583, 6.204, 10.945], [7.732, 2.435, 12.094], [6.133, 2.266, 11.797], [5.124, 1.344, 12.683], [9.208, 6.866, 22.98], [1.197, 1.323, 13.493], [7.459, 9.619, 24.754], [5.711, 8.33, 24.374], [3.826, 0.191, 21.063], [2.213, 4.346, 22.79], [3.992, 5.42, 21.153], [3.962, 1.936, 24.812], [3.676, 9.388, 16.628], [1.842, 8.326, 18.63], [2.433, 5.873, 19.319], [9.215, 3.087, 24.378], [0.46, 0.502, 23.279], [5.716, 4.338, 22.793], [0.464, 1.936, 24.807], [0.61, 8.22, 20.801], [0.508, 0.243, 21.144], [2.12, 7.318, 16.099], [9.209, 8.331, 24.372], [9.382, 9.448, 20.744], [3.956, 9.62, 24.748], [7.46, 7.178, 24.8], [6.872, 3.583, 18.809], [2.884, 4.298, 16.516], [5.688, 1.554, 19.955], [5.761, 5.797, 19.513], [7.46, 5.747, 23.274], [7.716, 1.641, 19.423], [7.557, 0.096, 21.045], [0.408, 5.513, 21.028], [5.656, 9.864, 20.587], [10.038, 7.601, 17.535], [2.186, 9.384, 20.512], [3.958, 7.18, 24.8], [3.96, 4.376, 24.746], [2.162, 4.224, 20.674], [0.452, 1.596, 19.528], [0.456, 9.621, 24.744], [3.959, 5.749, 23.274], [7.284, 1.434, 15.225], [5.748, 7.568, 15.248], [7.464, 1.934, 24.815], [3.961, 0.502, 23.286], [0.462, 4.377, 24.741], [5.676, 3.859, 20.604], [5.714, 9.589, 22.795], [2.211, 6.869, 22.976], [5.715, 3.084, 24.38], [2.213, 1.616, 22.992], [6.969, 1.494, 17.516], [5.71, 6.862, 22.984], [1.267, 1.93, 16.539], [2.208, 9.592, 22.79], [9.213, 4.341, 22.79], [2.213, 3.088, 24.376], [5.714, 1.613, 22.998], [5.633, 8.872, 16.808], [4.45, 7.236, 17.894], [9.211, 1.617, 22.994], [7.462, 0.499, 23.287], [0.474, 2.958, 20.995], [7.33, 7.519, 17.87], [3.969, 8.171, 20.493], [2.209, 8.332, 24.369], [9.344, 0.275, 19.202], [3.672, 1.677, 19.391], [0.46, 5.751, 23.268], [7.465, 4.375, 24.748], [9.204, 9.592, 22.793], [9.226, 4.198, 20.627], [0.353, 6.765, 19.167], [0.461, 7.181, 24.796], [9.33, 4.356, 17.134], [6.995, 8.652, 12.782], [7.587, 5.565, 21.117], [0.672, 0.918, 15.205], [4.095, 6.639, 19.488], [1.997, 2.92, 18.943], [2.086, 0.381, 19.144], [4.314, 1.592, 17.458], [4.481, 3.699, 18.804], [7.52, 6.174, 13.876], [5.627, 9.683, 18.697], [1.522, 3.719, 17.046], [5.656, 2.834, 17.51], [7.467, 6.782, 19.706], [7.164, 7.652, 14.272], [2.119, 8.717, 16.811], [3.736, 2.929, 21.022], [0.23, 4.235, 15.972], [8.451, 8.118, 15.473], [9.394, 2.843, 18.965], [9.02, 7.661, 19.934], [5.986, 3.356, 15.885], [0.533, 4.822, 18.217], [6.702, 8.018, 20.525], [7.628, 2.938, 21.04], [8.523, 5.694, 16.441], [1.119, 9.841, 15.764], [8.895, 5.47, 19.003], [6.718, 10.136, 15.833]]}, "structure_after_r2SCAN": {"cell_angstrom": [10.5, 10.5, 30.0], "elements": "O O Si O Si O O O O O Si Si O O O O O O O Si O O Si O O O O O Si O O O O Si O Si O Si O O Si O O O Si O O O Si O Si Si Si Si Si O O O O O O O O O Si Si Si Si O Si O Si O O O Hf O O O O O O O Hf Hf O O O O O Hf Hf O O O O O O Hf Hf O O Hf O Hf O O Hf Hf O Hf Hf O O Hf O Hf O O Hf O O O O O O Hf O Hf O O Hf O O O Hf O Hf Hf O O Hf Hf O V O O V W O O O O O O V W V V V O O O O O O O O O O O O O", "tags": "11101100100001111100010011001010101110101001101101000000001100000111111121221212111222211121221111211111122112211222122221212222112211121122211211111111111111111111111111111", "positions_angstrom": [[1.898, 3.53, 12.02], [10.186, 4.654, 9.418], [1.302, 0.653, 9.269], [2.556, 7.418, 8.655], [2.287, 1.987, 12.071], [8.86, 3.246, 15.842], [2.048, 0.667, 7.828], [3.734, 3.728, 5.894], [1.368, 9.61, 9.776], [0.396, 8.59, 7.61], [4.088, 7.032, 8.304], [5.14, 9.681, 6.775], [4.251, 5.845, 7.217], [5.964, 1.608, 14.127], [5.253, 10.317, 12.26], [8.037, 3.988, 12.234], [0.151, 7.318, 9.769], [0.638, 5.684, 11.632], [7.866, 5.01, 7.505], [4.957, 4.532, 6.579], [5.914, 10.472, 7.977], [8.227, 10.477, 9.255], [1.022, 4.642, 8.468], [4.654, 8.32, 7.515], [8.876, 2.096, 10.668], [6.291, 8.979, 10.125], [7.579, 8.41, 7.806], [7.849, 2.363, 8.245], [9.296, 7.364, 16.377], [9.134, 9.117, 5.733], [9.889, 0.7, 15.228], [1.551, 3.405, 7.556], [7.058, 4.269, 9.855], [1.189, 8.236, 8.958], [8.541, 1.556, 13.15], [10.083, 5.971, 10.423], [4.763, 7.879, 11.931], [7.139, 3.821, 8.325], [3.361, 5.695, 11.745], [9.204, 5.132, 5.362], [2.028, 4.935, 11.255], [6.347, 9.361, 5.7], [3.873, 10.435, 6.102], [2.178, 4.832, 9.614], [5.926, 8.981, 11.698], [7.524, 7.031, 5.619], [6.042, 5.654, 11.776], [1.935, 1.39, 10.597], [2.306, 0.413, 6.244], [3.85, 1.919, 12.436], [7.704, 5.474, 5.957], [7.001, 9.549, 8.8], [0.225, 5.644, 5.75], [2.143, 3.384, 6.014], [7.676, 8.526, 6.18], [5.615, 3.677, 7.796], [6.231, 4.824, 5.55], [2.024, 1.841, 5.511], [4.817, 6.563, 9.651], [10.379, 1.296, 8.836], [0.423, 7.21, 5.294], [0.58, 5.734, 7.344], [1.295, 9.807, 5.579], [1.266, 4.502, 5.185], [0.193, 8.676, 6.019], [4.718, 6.413, 11.263], [7.426, 5.067, 11.202], [8.816, 1.466, 9.21], [8.541, 6.178, 10.801], [7.955, 2.413, 11.931], [6.399, 2.043, 11.6], [5.353, 1.378, 12.638], [9.802, 6.828, 22.429], [1.514, 1.352, 13.436], [8.052, 9.581, 24.203], [6.304, 8.292, 23.823], [4.428, 0.136, 20.522], [2.806, 4.308, 22.24], [4.577, 5.351, 20.642], [4.556, 1.898, 24.262], [4.192, 9.266, 16.073], [2.498, 8.254, 18.141], [2.965, 5.848, 18.904], [9.808, 3.049, 23.827], [1.053, 0.464, 22.729], [6.31, 4.3, 22.243], [1.058, 1.898, 24.256], [1.207, 8.211, 20.295], [1.078, 0.227, 20.539], [2.583, 7.211, 15.589], [9.802, 8.293, 23.822], [9.953, 9.493, 20.181], [4.549, 9.582, 24.197], [8.053, 7.14, 24.25], [7.378, 3.651, 18.297], [3.325, 4.138, 15.87], [6.239, 1.583, 19.408], [6.394, 5.875, 19.132], [8.054, 5.709, 22.723], [8.212, 1.687, 18.753], [8.144, 0.127, 20.493], [0.978, 5.464, 20.505], [6.28, 9.841, 20.05], [10.68, 7.71, 17.12], [2.777, 9.357, 19.983], [4.551, 7.142, 24.249], [4.554, 4.338, 24.195], [2.737, 4.157, 20.141], [1.011, 1.569, 18.766], [1.049, 9.584, 24.194], [4.552, 5.711, 22.723], [7.755, 1.19, 14.892], [6.478, 7.274, 14.951], [8.058, 1.896, 24.264], [4.554, 0.464, 22.735], [1.055, 4.339, 24.191], [6.241, 3.842, 20.109], [6.308, 9.551, 22.245], [2.804, 6.831, 22.425], [6.308, 3.046, 23.83], [2.806, 1.578, 22.441], [7.318, 1.683, 16.894], [6.303, 6.825, 22.433], [1.462, 1.755, 16.593], [2.801, 9.554, 22.239], [9.806, 4.303, 22.24], [2.807, 3.05, 23.825], [6.307, 1.575, 22.448], [6.096, 8.677, 16.345], [4.98, 7.051, 17.335], [9.804, 1.579, 22.443], [8.055, 0.461, 22.736], [1.011, 2.902, 20.319], [7.978, 7.498, 17.421], [4.59, 8.103, 19.929], [2.803, 8.294, 23.819], [9.857, 0.298, 18.598], [4.239, 1.624, 18.848], [1.053, 5.713, 22.718], [8.058, 4.337, 24.198], [9.798, 9.554, 22.243], [9.805, 4.15, 20.067], [0.96, 6.754, 18.702], [1.054, 7.143, 24.245], [9.82, 4.31, 16.602], [7.274, 8.676, 12.544], [8.224, 5.549, 20.61], [1.003, 0.856, 15.067], [4.674, 6.549, 18.973], [2.637, 2.934, 18.426], [2.686, 0.334, 18.597], [4.761, 1.847, 16.917], [4.982, 4.029, 18.325], [8.348, 6.313, 13.366], [6.214, 9.667, 18.158], [1.996, 3.67, 16.569], [6.031, 3.188, 16.98], [8.107, 6.788, 19.215], [7.798, 7.678, 13.915], [2.636, 8.596, 16.327], [4.321, 2.872, 20.477], [0.696, 3.919, 15.427], [9.138, 8.216, 15.043], [9.914, 2.891, 18.285], [9.651, 7.647, 19.463], [6.176, 4.141, 15.582], [1.135, 4.885, 17.602], [7.372, 8.063, 20.043], [8.222, 2.901, 20.444], [9.27, 5.784, 15.927], [1.585, 9.785, 15.426], [9.488, 5.469, 18.484], [7.155, 9.891, 15.296]]}, "run_times": ["melt and quench of 2 cells with the learned potential PET-MAD, 64 runs (173 atoms): 3,516 to 6,441 s each on 4 vCPUs (AMD EPYC).", "r²SCAN relaxation, 128 runs (173 atoms): 107 to 1,546 s each on 16 vCPUs (AMD EPYC, Intel Xeon).", "HSE06 single point, 4 runs (173 atoms): 647 to 3,188 s each on 16 vCPUs (AMD EPYC, Intel Xeon)."]}